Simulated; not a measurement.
{"formula": "Sc6RhTe2", "space_group": "P-62m", "property": "Raman spectrum", "method": {"name": "harmonic modes at Γ, from force constants by displacements in r²SCAN", "program": "The DFT code, with our own scripts for the modes and their symmetries", "known_error": "In our tests on 8 metals, half of 23 measured Raman lines were met within 2.1%, but three were 13 to 15% off."}, "notes": ["Only a few kinds of bond are examined in naming a mode's motion, so it may also stretch others.", "The lines' areas aren't calculated.", "Scattering by magnons is left out.", "The k-points can move a metal's low modes far: in our tests a denser mesh raised one by half in one metal, and made a large imaginary one real in another.", "The values leave out spin–orbit coupling."], "caution": "Some of these results are doubtful; see the notes after them.", "structure": {"cell": {"a": 7.769, "c": 3.795}, "sites": [["Sc", "3f", 0.391, 0, 0], ["Sc", "3g", 0.7591, 0, 0.5], ["Rh", "1a", 0, 0, 0], ["Te", "2d", "1/3", "2/3", 0.5]], "relaxed_in": "r²SCAN", "starting_structure": "a measured one from the Crystallography Open Database"}, "values": {"lines_allowed_by_symmetry": 10, "strongest_line_cm-1": null, "strongest_line_percent_of_area": null, "strongest_line_efficiency_1e-9_per_cm_per_sr": null, "total_efficiency_1e-9_per_cm_per_sr": null, "lines": [{"frequency_cm-1": 32, "symmetry": "E′", "kinetic_energy_and_motion": "Rh 72%, Sc 19%"}, {"frequency_cm-1": 99, "symmetry": "E′", "kinetic_energy_and_motion": "Te 72%, Sc 20%"}, {"frequency_cm-1": 138, "symmetry": "E′", "kinetic_energy_and_motion": "Sc 62%, Te 38%"}, {"frequency_cm-1": 152, "symmetry": "E″", "kinetic_energy_and_motion": "Sc 100%"}, {"frequency_cm-1": 162, "symmetry": "A1′", "kinetic_energy_and_motion": "Sc 100%"}, {"frequency_cm-1": 180, "symmetry": "E′", "kinetic_energy_and_motion": "Sc 68%, Te 32%; stretches Sc–Te"}, {"frequency_cm-1": 189, "symmetry": "E′", "kinetic_energy_and_motion": "Sc 95%; stretches Sc–Te"}, {"frequency_cm-1": 193, "symmetry": "E″", "kinetic_energy_and_motion": "Sc 100%; stretches Sc–Te"}, {"frequency_cm-1": 226, "symmetry": "E′", "kinetic_energy_and_motion": "Sc 93%; stretches Sc–Te"}, {"frequency_cm-1": 257, "symmetry": "A1′", "kinetic_energy_and_motion": "Sc 100%"}], "optical_modes_by_where_symmetry_allows_them": {"Raman": "2A1′ + 2E″", "infrared": "3A2″", "Raman and infrared": "6E′", "neither Raman nor infrared": "A1″ + 2A2′"}}, "ground_state": {"method": "r²SCAN", "program": "dft", "energy_above_hull_meV_per_atom": 0, "magnetic_order": "ferromagnetic", "kind_of_order_is_decided_in_this_method": false}, "notes_on_the_results": {"notes": ["In frozen waves, with the same functional and other k-points, the mode nearest to the one at 32 cm⁻¹ lies at 27i, so that frequency is doubtful.", "In r²SCAN the crystal has no gap, so any laser would be in resonance.", "Its harmonic spectrum, by frozen waves, has a mode of 58i cm⁻¹ at M, so the crystal may distort at 0 K, and all of this is for the undistorted structure. r²SCAN can invent an imaginary mode in a magnetic metal: in our test it gave a stable ferromagnet (hcp Co) a large one, in two programs.", "The remaining notes are on the crystal's structure and ground state.", "The magnetic order is undecided, since the lowest states are too close to rank with confidence. DFT often gives a metal weak moments that the real one lacks, so this one's may not be real."]}, "run_times": {"this_property": ["r²SCAN finite-difference Γ-point phonons with their ground state (9 atoms, 637 k-points, spin-polarised): 6.4 min on 16 vCPUs (AMD EPYC)."]}}